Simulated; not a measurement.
{"formula": "Zr2CoSi", "space_group": "Amm2", "property": "orbital make-up of the electronic states", "method": {"name": "r²SCAN, with Löwdin's projections of the states", "program": "our DFT code", "known_error": "In our tests on 61 crystals, our DFT code and VASP agreed within 0.05 eV on a centre and 1 point on a share nine times in ten, but another choice of orbitals often changes a share by 10 to 60% of itself, and typically moves a centre by 0.1 eV, or by 0.3 for an early metal's d and 0.7 for a metal's p."}, "notes": ["Our DFT code projects the states on free atoms' orbitals, made orthogonal by Löwdin's method, and our own script averages over energy, so counts and shares are approximate.", "A shell's centre is the mean energy of the middle 80% of its filled states, over all its element's atoms, and its marks are the means around their 10% and 90% points. Its count includes its share of the bonds, so a formally empty shell has one too.", "Energies are from the Fermi level, and states are counted down to −12 eV, or −17 for Zr 4d and Si 3p. A shell may have gaps between its marks, so its centre is a mean and needn't be a level. Weight in a distant band can pull a mark far out, and the centre too.", "Densities of states are of both spins, and are converged to about 5%, except beside narrow peaks and in dips. Those at the Fermi level are averaged over about 0.1 eV, so beside a steep edge they take in its tail.", "The rest of the states lies in shells that aren't named, such as most elements' outer s, or in no orbital, as between the atoms. Most metals' empty p shells aren't projected on, so their neighbours' counts and shares take in part of that weight.", "The remaining notes are on the crystal's structure and ground state.", "r²SCAN puts the magnetic metals Cr, Fe and Co too low in energy beside many of their compounds, so one that has been made can seem unstable, most of all where that element is among its competing phases.", "r²SCAN can give a metal moments that are too large, or that the real one lacks, and can choose the wrong order."], "structure": {"cell": {"a": 3.846, "b": 3.631, "c": 10.03}, "sites": [["Zr", "2a", 0, 0, 0], ["Zr", "2b", 0.5, 0, 0.2863], ["Co", "2a", 0, 0, 0.7251], ["Si", "2b", 0.5, 0, 0.5714]], "relaxed_in": "r²SCAN", "starting_structure": "a calculated one from the Alexandria database"}, "values": {"filled_shells": {"Zr 4d": {"electrons_per_atom": 3.1, "centre_eV": -2.08, "lower_mark_eV": -5.0, "upper_mark_eV": -0.5}, "Co 3d": {"electrons_per_atom": 7.8, "centre_eV": -2.36, "lower_mark_eV": -3.6, "upper_mark_eV": -1.0}, "Si 3p": {"electrons_per_atom": 3.1, "centre_eV": -3.02, "lower_mark_eV": -4.9, "upper_mark_eV": -1.0}}, "states_at_the_fermi_level_per_eV_per_atom": 0.68, "mean_states_per_eV_per_atom_in_ranges_from_the_fermi_level": {"−1.5 to 0 eV": 0.87, "−0.3 to 0 eV": 0.62, "0 to 0.3 eV": 0.78, "0 to 1.5 eV": 0.77}, "shares_at_the_fermi_level_percent": {"Zr 4d": 62, "Co 3d": 21, "Si 3p": 6, "the rest": 11}, "states_at_the_fermi_level_per_eV_per_atom_of_its_element": {"Zr 4d": 0.84, "Co 3d": 0.57, "Si 3p": 0.16}}, "ground_state": {"method": "r²SCAN", "program": "our DFT code", "energy_above_hull_meV_per_atom": 72, "magnetic_order": "antiferromagnetic"}, "notes_on_the_results": {"notes": ["Within 1.5 eV of the Fermi level the density of states, per eV and atom and averaged over about 0.1 eV, is highest (1.74) at the lower end of that range. Within 1.5 eV of the Fermi level it is lowest (0.41) at the upper end of that range."]}, "run_times": {"this_property": ["Our DFT code, r²SCAN single point with density of states (8 atoms, 10×10×10 k-mesh, 19×19×19 k-mesh for the density of states, spin-polarised): 1.8 min on 16 vCPUs (AMD EPYC)."]}}